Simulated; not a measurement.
{"formula": "Zr3Ni4Ge2", "space_group": "P-62m", "property": "electric field gradients and quadrupole couplings", "method": {"name": "r²SCAN", "program": "our DFT code", "known_error": "In our tests on 74 crystals, none a known magnet or with a U, 83 quadrupole couplings lay typically 10% from the measured ones, but small ones can be far off, and in four salts with nearly degenerate d orbitals Fe's Mössbauer splittings were mostly 1.6 to 3 times too large."}, "notes": ["The gradients are for atoms at rest. Vzz is the tensor's principal value of largest size. A coupling is the size of eQVzz/h, for the isotope's tabulated quadrupole moment Q (Stone, IAEA, INDC(NDS)-0833, 2021). A site's number counts its element's sites in the structure's order."], "caution": "Some of these results are doubtful; see the notes after them.", "structure": {"cell": {"a": 6.369, "c": 3.893}, "sites": [["Zr", "3f", 0.39, 0, 0], ["Ni", "1a", 0, 0, 0], ["Ni", "3g", 0.7664, 0, 0.5], ["Ge", "2d", "1/3", "2/3", 0.5]], "relaxed_in": "r²SCAN", "starting_structure": "a calculated one from the Alexandria database"}, "values": {"sites": {"Zr": {"Vzz_1e21_V_per_m2": 1.96, "asymmetry": 0.47, "isotope": "91Zr", "quadrupole_coupling_size_MHz": 8.32, "highest_NQR_line_MHz": 2.4}, "Ni1": {"Vzz_1e21_V_per_m2": -3.53, "asymmetry": 0.03, "isotope": "61Ni", "quadrupole_coupling_size_MHz": 13.8, "highest_NQR_line_MHz": 6.91}, "Ni2": {"Vzz_1e21_V_per_m2": -0.77, "asymmetry": 0.31, "isotope": "61Ni", "quadrupole_coupling_size_MHz": 3.03, "highest_NQR_line_MHz": 1.54}, "Ge": {"Vzz_1e21_V_per_m2": -5.07, "asymmetry": 0.03, "Vzz_axis": "along c", "isotope": "73Ge", "quadrupole_coupling_size_MHz": 24.0, "highest_NQR_line_MHz": 4.0}}}, "ground_state": {"method": "r²SCAN", "program": "our DFT code", "energy_above_hull_meV_per_atom": 68, "magnetic_order": "antiferromagnetic", "kind_of_order_is_decided_in_this_method": false}, "notes_on_the_results": {"notes": ["By Löwdin's projections, Ge's p orbital along the axis of Vzz holds 1.14 electrons, and the two across it 1.11 each on average. These counts move charge from anions to cations, so they compare only between sites with like neighbours, and to about 0.03 electron. In our tests an imbalance of under 0.2 electron followed the gradient poorly.", "The gradient at Ni1 and Ni2 is less sure than the known error says. In our repeats of gradients over 0.3 × 10²¹ V/m² that passed our other checks, our DFT code's and VASP's sizes differed by over a quarter at 17 of 48 sites of Ni and 12 of 44 of Ir, against 4% of all others.", "At Zr, Ni1 and Ni2, a coarser mesh of k-points may change the gradient by up to a quarter, or by 0.04 × 10²¹ V/m² where it is small.", "The gradients are those of the magnetic state, whose order, uneven filling of the orbitals or slight distortion can give a site a gradient or an asymmetry that the structure's symmetry forbids. Where it makes a site's atoms differ, the largest is given. Vzz runs from −0.77 to −0.59 at Ni2. An NQR line leaves out the hyperfine field of that order, which would split it.", "The remaining notes are on the crystal's structure and ground state.", "The magnetic order is undecided, since the lowest states are too close to rank with confidence. DFT often gives a metal weak moments that the real one lacks, so this one's may not be real."]}, "run_times": {"this_property": ["Our DFT code, r²SCAN single point with electric field gradients, 2 runs (18 atoms, spin-polarised): 2.0 min (324 k-points) and 6.3 min (672 k-points) on 16 vCPUs (AMD EPYC).", "Our DFT code, r²SCAN single point (18 atoms, 416 k-points, spin-polarised): 4.8 min on 16 vCPUs (AMD EPYC).", "Together these used 3.5 vCPU-hours."]}}